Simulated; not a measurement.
{"material": "amorphous Pr₀.₆Sc₀.₄O₁.₅ on 4H-SiC", "family": "amorphous insulators on GaN and silicon carbide", "design": {"channel": "4H-SiC", "host": "Pr", "guest": "Sc", "share": 0.4, "nitrogen": 0}, "what": "one periodic stack of amorphous Pr₀.₆Sc₀.₄O₁.₅ and 4H-SiC(0001), with two interfaces", "formula": "Pr23Sc15C120H24O69Si120", "method": "Quenched from the melt with the learned potential PET-MAD, and partly relaxed in r²SCAN (our DFT code) with the channel's inner planes held. The barriers use this stack's line-up, HSE06 edges for the channel, and dielectric-dependent PBE0 edges for the vibrating glass. The channel is two mirrored halves, whose backs are capped with hydrogen and face each other across a gap.", "check_against_measurements": {"summary": "Barriers for holes were compared with 18 photoemission values from three groups, mostly of simple oxides on GaN. A change of insulator within one group's values was 0.63 eV off, against 1.03 eV for predicting no change, but among the metal oxides alone it was hardly better than predicting no change. Barriers for electrons failed the same check (1.6 eV off, no better than no change), and oxynitrides, the interface's own dipole and the other properties are unchecked.", "properties": {"barrier for holes": {"bar": "missed, with an error in a change of 0.63 eV, where 0.5 was allowed and predicting no change gives 1.03", "least_change_taken_as_resolved": "0.65 eV"}}, "failed": {"barrier for electrons": "an error in a change of 1.63 eV, against a bar of 0.50 and 1.60 for predicting no change"}}, "known_limit": "Against 12 measured cases on GaN and SiC, ten of this method's conduction edges were within about 0.8 eV, as often high as low. MgO's was about 3 eV too low, and that of an oxide of Al and Ti 1.5 eV too high. So a change in the barrier for electrons between insulators was no better than predicting none. Where our DFT code holds a lanthanide's 4f shell in the core, it uses pslibrary's PAW files with an added f projector. That projector was set by agreement with VASP, so a repeat in VASP isn't wholly independent.", "caveats": ["The learned potential treated Pr as La. DFT has Pr with its 4f shell in the core, so the edges leave out any 4f levels.", "By our own rule, a cell is partly crystallised if its cations' strongest Bragg peak is over half a perfect crystal's. Glassy ones have 0.15 to 0.4 of it, and some lie between.", "The hybrid's gaps of these glasses can miss those of real films by about 2 eV either way. Silica's is 9.9 eV against a measured 8.9 (Afanas'ev and Stesmans, 2000), and MgO's barriers on GaN are 2.3 eV for holes and 0.1 for electrons, against a measured 1.2 and 2.8 (Supardan and colleagues, 2019)."], "quench_ps": 14.1, "partly_crystallised": false, "strongest_bragg_peak_of_the_cations": 0.297, "barriers_ev": {"electrons": 0.276, "holes": 1.974}, "r2scan_gap_at_one_k_point_ev": 1.625, "largest_force_left_ev_angstrom": 0.064, "structure_from_learned_potential": {"lattice_angstrom": [[9.228, 5.328, 0.0], [-9.228, 5.328, 0.0], [0.0, 0.0, 46.838]], "sites_fractional": [["Si", 0.0027, 0.5021, 0.5852], ["Si", 0.1665, 0.8339, 0.5826], ["Si", 0.9998, 1.0, 0.5854], ["Si", 0.1686, 0.3366, 0.5847], ["Si", 0.3349, 0.676, 0.5859], ["Si", 0.3314, 0.1659, 0.5867], ["Si", 0.5018, 0.506, 0.5857], ["Si", 0.6681, 0.8391, 0.5863], ["Si", 0.5063, 0.0039, 0.5859], ["Si", 0.66, 0.3325, 0.5852], ["Si", 0.8334, 0.6645, 0.5847], ["Si", 0.8368, 0.1716, 0.5855], ["C", 0.1666, 0.6681, 0.5709], ["C", 0.3368, 0.002, 0.5723], ["C", 0.1666, 0.167, 0.5719], ["C", 0.3343, 0.5062, 0.5723], ["C", 0.5023, 0.8373, 0.5717], ["C", 0.4956, 0.3345, 0.5717], ["C", 0.6692, 0.6715, 0.572], ["C", 0.8349, 0.0035, 0.5718], ["C", 0.6689, 0.1696, 0.5718], ["C", 0.8326, 0.498, 0.5717], ["C", 0.9996, 0.8341, 0.5714], ["C", 0.0018, 0.3359, 0.5713], ["Si", 0.1666, 0.6667, 0.531], ["Si", 0.334, 0.0003, 0.5316], ["Si", 0.1668, 0.1669, 0.5317], ["Si", 0.3336, 0.5013, 0.5318], ["Si", 0.5006, 0.8339, 0.5316], ["Si", 0.4988, 0.3335, 0.5317], ["Si", 0.6669, 0.6676, 0.5317], ["Si", 0.8334, 0.0006, 0.5317], ["Si", 0.6671, 0.167, 0.5316], ["Si", 0.8329, 0.4992, 0.5315], ["Si", 0.9998, 0.8334, 0.5311], ["Si", 0.0, 0.3335, 0.5314], ["C", 0.1667, 0.5, 0.518], ["C", 0.3333, 0.8333, 0.518], ["C", 0.1667, 1.0, 0.518], ["C", 0.3333, 0.3333, 0.518], ["C", 0.5, 0.6667, 0.518], ["C", 0.5, 0.1667, 0.518], ["C", 0.6667, 0.5, 0.518], ["C", 0.8333, 0.8333, 0.518], ["C", 0.6667, 1.0, 0.518], ["C", 0.8333, 0.3333, 0.518], ["C", 0.0, 0.6667, 0.518], ["C", 0.0, 0.1667, 0.518], ["Si", 0.1667, 0.5, 0.4776], ["Si", 0.3333, 0.8333, 0.4776], ["Si", 0.1667, 1.0, 0.4776], ["Si", 0.3333, 0.3333, 0.4776], ["Si", 0.5, 0.6667, 0.4776], ["Si", 0.5, 0.1667, 0.4776], ["Si", 0.6667, 0.5, 0.4776], ["Si", 0.8333, 0.8333, 0.4776], ["Si", 0.6667, 1.0, 0.4776], ["Si", 0.8333, 0.3333, 0.4776], ["Si", 0.0, 0.6667, 0.4776], ["Si", 0.0, 0.1667, 0.4776], ["C", 0.1667, 0.6667, 0.4641], ["C", 0.3333, 0.0, 0.4641], ["C", 0.1667, 0.1667, 0.4641], ["C", 0.3333, 0.5, 0.4641], ["C", 0.5, 0.8333, 0.4641], ["C", 0.5, 0.3333, 0.4641], ["C", 0.6667, 0.6667, 0.4641], ["C", 0.8333, 0.0, 0.4641], ["C", 0.6667, 0.1667, 0.4641], ["C", 0.8333, 0.5, 0.4641], ["C", 0.0, 0.8333, 0.4641], ["C", 0.0, 0.3333, 0.4641], ["Si", 0.1667, 0.6667, 0.4238], ["Si", 0.3333, 0.0, 0.4238], ["Si", 0.1667, 0.1667, 0.4238], ["Si", 0.3333, 0.5, 0.4238], ["Si", 0.5, 0.8333, 0.4238], ["Si", 0.5, 0.3333, 0.4238], ["Si", 0.6667, 0.6667, 0.4238], ["Si", 0.8333, 0.0, 0.4238], ["Si", 0.6667, 0.1667, 0.4238], ["Si", 0.8333, 0.5, 0.4238], ["Si", 0.0, 0.8333, 0.4238], ["Si", 0.0, 0.3333, 0.4238], ["C", 1.0, 0.5, 0.4105], ["C", 0.1667, 0.8333, 0.4105], ["C", 0.0, 0.0, 0.4105], ["C", 0.1667, 0.3333, 0.4105], ["C", 0.3333, 0.6667, 0.4105], ["C", 0.3333, 0.1667, 0.4105], ["C", 0.5, 0.5, 0.4105], ["C", 0.6667, 0.8333, 0.4105], ["C", 0.5, 1.0, 0.4105], ["C", 0.6667, 0.3333, 0.4105], ["C", 0.8333, 0.6667, 0.4105], ["C", 0.8333, 0.1667, 0.4105], ["Si", 1.0, 0.5, 0.3701], ["Si", 0.1667, 0.8333, 0.3701], ["Si", 0.0, 0.0, 0.3701], ["Si", 0.1667, 0.3333, 0.3701], ["Si", 0.3333, 0.6667, 0.3701], ["Si", 0.3333, 0.1667, 0.3701], ["Si", 0.5, 0.5, 0.3701], ["Si", 0.6667, 0.8333, 0.3701], ["Si", 0.5, 1.0, 0.3701], ["Si", 0.6667, 0.3333, 0.3701], ["Si", 0.8333, 0.6667, 0.3701], ["Si", 0.8333, 0.1667, 0.3701], ["C", 0.1667, 0.6667, 0.3566], ["C", 0.3333, 0.0, 0.3566], ["C", 0.1667, 0.1667, 0.3566], ["C", 0.3333, 0.5, 0.3566], ["C", 0.5, 0.8333, 0.3566], ["C", 0.5, 0.3333, 0.3566], ["C", 0.6667, 0.6667, 0.3566], ["C", 0.8333, 0.0, 0.3566], ["C", 0.6667, 0.1667, 0.3566], ["C", 0.8333, 0.5, 0.3566], ["C", 0.0, 0.8333, 0.3566], ["C", 0.0, 0.3333, 0.3566], ["H", 0.1667, 0.6667, 0.3338], ["H", 0.3333, 0.0, 0.3338], ["H", 0.1667, 0.1667, 0.3338], ["H", 0.3333, 0.5, 0.3338], ["H", 0.5, 0.8333, 0.3338], ["H", 0.5, 0.3333, 0.3338], ["H", 0.6667, 0.6667, 0.3338], ["H", 0.8333, 0.0, 0.3338], ["H", 0.6667, 0.1667, 0.3338], ["H", 0.8333, 0.5, 0.3338], ["H", 0.0, 0.8333, 0.3338], ["H", 0.0, 0.3333, 0.3338], ["Si", 0.9985, 0.4987, 0.9986], ["Si", 0.169, 0.8325, 0.9998], ["Si", 0.0014, 0.9984, 0.0008], ["Si", 0.1658, 0.3312, 0.0003], ["Si", 0.3317, 0.6631, 0.9999], ["Si", 0.3315, 0.1692, 0.0027], ["Si", 0.4986, 0.5001, 0.9998], ["Si", 0.6659, 0.8317, 0.999], ["Si", 0.5004, 0.9979, 0.9994], ["Si", 0.6612, 0.3303, 0.9994], ["Si", 0.8313, 0.6664, 0.9981], ["Si", 0.8338, 0.167, 0.0002], ["C", 0.1653, 0.6643, 0.013], ["C", 0.3349, 0.0006, 0.0133], ["C", 0.1637, 0.1656, 0.0145], ["C", 0.3315, 0.4979, 0.0136], ["C", 0.4993, 0.8314, 0.0126], ["C", 0.4998, 0.3346, 0.0142], ["C", 0.6669, 0.6673, 0.0128], ["C", 0.8328, 0.9987, 0.0129], ["C", 0.666, 0.1655, 0.0129], ["C", 0.8311, 0.4986, 0.0117], ["C", 0.9998, 0.8308, 0.0129], ["C", 0.9996, 0.3335, 0.0131], ["Si", 0.166, 0.6659, 0.0535], ["Si", 0.3338, 0.9999, 0.0538], ["Si", 0.1659, 0.1666, 0.0544], ["Si", 0.3329, 0.4997, 0.0538], ["Si", 0.5, 0.8329, 0.0535], ["Si", 0.5005, 0.334, 0.0541], ["Si", 0.667, 0.667, 0.0534], ["Si", 0.833, 0.9995, 0.0536], ["Si", 0.6664, 0.1665, 0.0536], ["Si", 0.833, 0.5, 0.053], ["Si", 0.9996, 0.8324, 0.0535], ["Si", 1.0, 0.3337, 0.0536], ["C", 0.1667, 0.5, 0.0671], ["C", 0.3333, 0.8333, 0.0671], ["C", 0.1667, 1.0, 0.0671], ["C", 0.3333, 0.3333, 0.0671], ["C", 0.5, 0.6667, 0.0671], ["C", 0.5, 0.1667, 0.0671], ["C", 0.6667, 0.5, 0.0671], ["C", 0.8333, 0.8333, 0.0671], ["C", 0.6667, 1.0, 0.0671], ["C", 0.8333, 0.3333, 0.0671], ["C", 0.0, 0.6667, 0.0671], ["C", 0.0, 0.1667, 0.0671], ["Si", 0.1667, 0.5, 0.1075], ["Si", 0.3333, 0.8333, 0.1075], ["Si", 0.1667, 1.0, 0.1075], ["Si", 0.3333, 0.3333, 0.1075], ["Si", 0.5, 0.6667, 0.1075], ["Si", 0.5, 0.1667, 0.1075], ["Si", 0.6667, 0.5, 0.1075], ["Si", 0.8333, 0.8333, 0.1075], ["Si", 0.6667, 1.0, 0.1075], ["Si", 0.8333, 0.3333, 0.1075], ["Si", 0.0, 0.6667, 0.1075], ["Si", 0.0, 0.1667, 0.1075], ["C", 0.1667, 0.6667, 0.121], ["C", 0.3333, 0.0, 0.121], ["C", 0.1667, 0.1667, 0.121], ["C", 0.3333, 0.5, 0.121], ["C", 0.5, 0.8333, 0.121], ["C", 0.5, 0.3333, 0.121], ["C", 0.6667, 0.6667, 0.121], ["C", 0.8333, 0.0, 0.121], ["C", 0.6667, 0.1667, 0.121], ["C", 0.8333, 0.5, 0.121], ["C", 0.0, 0.8333, 0.121], ["C", 0.0, 0.3333, 0.121], ["Si", 0.1667, 0.6667, 0.1613], ["Si", 0.3333, 0.0, 0.1613], ["Si", 0.1667, 0.1667, 0.1613], ["Si", 0.3333, 0.5, 0.1613], ["Si", 0.5, 0.8333, 0.1613], ["Si", 0.5, 0.3333, 0.1613], ["Si", 0.6667, 0.6667, 0.1613], ["Si", 0.8333, 0.0, 0.1613], ["Si", 0.6667, 0.1667, 0.1613], ["Si", 0.8333, 0.5, 0.1613], ["Si", 0.0, 0.8333, 0.1613], ["Si", 0.0, 0.3333, 0.1613], ["C", 1.0, 0.5, 0.1746], ["C", 0.1667, 0.8333, 0.1746], ["C", 0.0, 0.0, 0.1746], ["C", 0.1667, 0.3333, 0.1746], ["C", 0.3333, 0.6667, 0.1746], ["C", 0.3333, 0.1667, 0.1746], ["C", 0.5, 0.5, 0.1746], ["C", 0.6667, 0.8333, 0.1746], ["C", 0.5, 1.0, 0.1746], ["C", 0.6667, 0.3333, 0.1746], ["C", 0.8333, 0.6667, 0.1746], ["C", 0.8333, 0.1667, 0.1746], ["Si", 1.0, 0.5, 0.215], ["Si", 0.1667, 0.8333, 0.215], ["Si", 0.0, 0.0, 0.215], ["Si", 0.1667, 0.3333, 0.215], ["Si", 0.3333, 0.6667, 0.215], ["Si", 0.3333, 0.1667, 0.215], ["Si", 0.5, 0.5, 0.215], ["Si", 0.6667, 0.8333, 0.215], ["Si", 0.5, 1.0, 0.215], ["Si", 0.6667, 0.3333, 0.215], ["Si", 0.8333, 0.6667, 0.215], ["Si", 0.8333, 0.1667, 0.215], ["C", 0.1667, 0.6667, 0.2285], ["C", 0.3333, 0.0, 0.2285], ["C", 0.1667, 0.1667, 0.2285], ["C", 0.3333, 0.5, 0.2285], ["C", 0.5, 0.8333, 0.2285], ["C", 0.5, 0.3333, 0.2285], ["C", 0.6667, 0.6667, 0.2285], ["C", 0.8333, 0.0, 0.2285], ["C", 0.6667, 0.1667, 0.2285], ["C", 0.8333, 0.5, 0.2285], ["C", 0.0, 0.8333, 0.2285], ["C", 0.0, 0.3333, 0.2285], ["H", 0.1667, 0.6667, 0.2513], ["H", 0.3333, 0.0, 0.2513], ["H", 0.1667, 0.1667, 0.2513], ["H", 0.3333, 0.5, 0.2513], ["H", 0.5, 0.8333, 0.2513], ["H", 0.5, 0.3333, 0.2513], ["H", 0.6667, 0.6667, 0.2513], ["H", 0.8333, 0.0, 0.2513], ["H", 0.6667, 0.1667, 0.2513], ["H", 0.8333, 0.5, 0.2513], ["H", 0.0, 0.8333, 0.2513], ["H", 0.0, 0.3333, 0.2513], ["O", 0.8359, 0.1664, 0.9648], ["Sc", 0.6817, 0.051, 0.652], ["O", 0.4996, 0.5044, 0.9656], ["O", 0.2215, 0.2721, 0.7952], ["O", 0.5098, 0.4141, 0.8611], ["O", 0.2618, 0.0411, 0.9183], ["O", 0.3281, 0.6546, 0.9649], ["Sc", 0.7613, 0.9149, 0.8128], ["Pr", 0.3288, 0.8203, 0.7475], ["O", 0.6419, 0.3254, 0.6194], ["Sc", 0.0568, 0.1775, 0.8229], ["Sc", 0.5611, 0.6892, 0.7701], ["Pr", 0.6855, 0.1557, 0.7816], ["O", 0.0068, 0.002, 0.9654], ["O", 0.5894, 0.2965, 0.801], ["O", 0.6897, 0.9256, 0.7724], ["O", 0.4983, 0.481, 0.7516], ["O", 0.9961, 0.4869, 0.6868], ["O", 0.6142, 0.9889, 0.8224], ["O", 0.8382, 0.6575, 0.6191], ["O", 0.2513, 0.6268, 0.907], ["Pr", 0.3146, 0.9229, 0.6502], ["O", 0.927, 0.5436, 0.8271], ["Sc", 0.0078, 0.1561, 0.643], ["O", 0.3256, 0.1795, 0.9679], ["O", 0.4553, 0.9965, 0.8667], ["O", 0.9025, 0.5887, 0.7325], ["Sc", 0.1882, 0.1813, 0.9372], ["Pr", 0.3128, 0.4831, 0.7221], ["O", 0.3978, 0.5251, 0.6784], ["Pr", 0.2085, 0.5301, 0.6547], ["O", 0.3347, 0.3342, 0.9118], ["Sc", 0.6875, 0.5314, 0.724], ["O", 0.6698, 0.8402, 0.9633], ["O", 0.3776, 0.6861, 0.7876], ["O", 0.5459, 0.962, 0.6855], ["O", 0.8554, 0.0419, 0.8498], ["Pr", 0.7982, 0.3063, 0.9274], ["Sc", 0.1633, 0.4904, 0.9411], ["Pr", 0.0981, 0.5237, 0.7968], ["Pr", 0.0082, 0.5157, 0.8724], ["O", 0.3237, 0.1502, 0.6212], ["O", 0.6723, 0.8553, 0.6209], ["O", 0.1448, 0.8643, 0.7297], ["O", 0.0802, 0.4437, 0.7458], ["O", 0.5621, 0.248, 0.911], ["O", 0.5445, 0.6611, 0.9033], ["O", 0.1503, 0.2409, 0.8612], ["Sc", 0.8855, 0.3865, 0.7222], ["O", 0.6875, 0.5401, 0.6809], ["O", 0.9581, 0.9864, 0.7325], ["Pr", 0.3802, 0.1761, 0.877], ["O", 0.6417, 0.3155, 0.9644], ["O", 0.7382, 0.724, 0.7419], ["O", 0.3277, 0.6989, 0.6201], ["Pr", 0.4752, 0.8031, 0.927], ["Sc", 0.8356, 0.0065, 0.9428], ["Pr", 0.1381, 0.0519, 0.6992], ["Sc", 0.4418, 0.1249, 0.9439], ["O", 0.9974, 0.0413, 0.9135], ["O", 0.8381, 0.0108, 0.6701], ["O", 0.165, 0.3334, 0.6195], ["O", 0.9437, 0.2618, 0.8012], ["Sc", 0.6728, 0.0702, 0.8643], ["O", 0.0333, 0.3441, 0.9101], ["O", 0.8166, 0.2739, 0.8715], ["Pr", 0.8206, 0.4518, 0.6508], ["O", 0.0002, 0.491, 0.9631], ["O", 0.1772, 0.8333, 0.9652], ["O", 0.8079, 0.1756, 0.7357], ["O", 0.0152, 0.5067, 0.6197], ["O", 0.3884, 0.1243, 0.6834], ["Pr", 0.7806, 0.77, 0.6528], ["O", 0.8457, 0.1776, 0.6208], ["O", 0.9942, 0.9922, 0.6202], ["O", 0.8303, 0.6702, 0.9629], ["Pr", 0.0241, 0.8059, 0.9316], ["O", 0.2205, 0.5895, 0.8429], ["Sc", 0.5621, 0.1442, 0.7051], ["Pr", 0.3418, 0.4916, 0.8755], ["O", 0.2396, 0.2381, 0.7338], ["O", 0.5185, 0.0102, 0.6209], ["Pr", 0.0238, 0.1921, 0.7585], ["O", 0.5058, 0.5164, 0.62], ["Pr", 0.714, 0.9235, 0.7197], ["Sc", 0.0558, 0.7008, 0.6997], ["O", 0.1569, 0.2484, 0.6731], ["O", 0.7233, 0.2344, 0.6757], ["Pr", 0.6107, 0.5084, 0.9263], ["O", 0.1867, 0.7892, 0.7897], ["O", 0.4781, 0.7272, 0.7327], ["O", 0.8832, 0.574, 0.9058], ["O", 0.6631, 0.3321, 0.7291], ["Pr", 0.4294, 0.3482, 0.6549], ["Pr", 0.3623, 0.8278, 0.8263], ["Pr", 0.3984, 0.2492, 0.7693], ["O", 0.7331, 0.0404, 0.908], ["Pr", 0.691, 0.4996, 0.8284], ["O", 0.5004, 0.9961, 0.9639], ["Pr", 0.9642, 0.8113, 0.7639], ["Sc", 0.9649, 0.1607, 0.8851], ["O", 0.2443, 0.7402, 0.6831], ["O", 0.1651, 0.3263, 0.9649], ["O", 0.4795, 0.0607, 0.7497], ["O", 0.0208, 0.8204, 0.6725], ["O", 0.967, 0.9941, 0.7979], ["O", 0.6819, 0.7006, 0.8074]]}, "structure_after_r2scan": {"lattice_angstrom": [[9.228, 5.328, 0.0], [-9.228, 5.328, 0.0], [0.0, 0.0, 46.838]], "sites_fractional": [["Si", 1.0, 0.4983, 0.5856], ["Si", 0.1663, 0.8327, 0.5772], ["Si", 0.9993, 0.0004, 0.585], ["Si", 0.1696, 0.3369, 0.5849], ["Si", 0.3352, 0.6754, 0.5867], ["Si", 0.3291, 0.163, 0.5864], ["Si", 0.502, 0.5047, 0.5859], ["Si", 0.6686, 0.8365, 0.5871], ["Si", 0.5075, 0.0019, 0.5866], ["Si", 0.6584, 0.3307, 0.586], ["Si", 0.8329, 0.6609, 0.5847], ["Si", 0.8364, 0.1699, 0.5855], ["C", 0.1654, 0.6657, 0.5713], ["C", 0.3367, 0.9996, 0.5726], ["C", 0.1662, 0.1666, 0.5719], ["C", 0.3346, 0.5062, 0.5726], ["C", 0.5024, 0.8354, 0.5724], ["C", 0.4946, 0.3321, 0.572], ["C", 0.67, 0.67, 0.5723], ["C", 0.8338, 0.0016, 0.5719], ["C", 0.6681, 0.1683, 0.5724], ["C", 0.8316, 0.4954, 0.5719], ["C", 0.999, 0.8331, 0.5715], ["C", 0.0019, 0.3346, 0.5716], ["Si", 0.1663, 0.6655, 0.5306], ["Si", 0.335, 0.0006, 0.5309], ["Si", 0.1667, 0.1674, 0.5317], ["Si", 0.334, 0.5016, 0.532], ["Si", 0.5011, 0.8335, 0.532], ["Si", 0.4986, 0.3333, 0.5319], ["Si", 0.6668, 0.6671, 0.5319], ["Si", 0.8332, 0.0005, 0.5318], ["Si", 0.6673, 0.1668, 0.5319], ["Si", 0.8322, 0.498, 0.5317], ["Si", 0.9989, 0.8332, 0.5305], ["Si", 0.9997, 0.3331, 0.5315], ["C", 0.1667, 0.5, 0.518], ["C", 0.3333, 0.8333, 0.518], ["C", 0.1667, 1.0, 0.518], ["C", 0.3333, 0.3333, 0.518], ["C", 0.5, 0.6667, 0.518], ["C", 0.5, 0.1667, 0.518], ["C", 0.6667, 0.5, 0.518], ["C", 0.8333, 0.8333, 0.518], ["C", 0.6667, 1.0, 0.518], ["C", 0.8333, 0.3333, 0.518], ["C", 0.0, 0.6667, 0.518], ["C", 0.0, 0.1667, 0.518], ["Si", 0.1667, 0.5, 0.4776], ["Si", 0.3333, 0.8333, 0.4776], ["Si", 0.1667, 1.0, 0.4776], ["Si", 0.3333, 0.3333, 0.4776], ["Si", 0.5, 0.6667, 0.4776], ["Si", 0.5, 0.1667, 0.4776], ["Si", 0.6667, 0.5, 0.4776], ["Si", 0.8333, 0.8333, 0.4776], ["Si", 0.6667, 1.0, 0.4776], ["Si", 0.8333, 0.3333, 0.4776], ["Si", 0.0, 0.6667, 0.4776], ["Si", 0.0, 0.1667, 0.4776], ["C", 0.1667, 0.6667, 0.4641], ["C", 0.3333, 0.0, 0.4641], ["C", 0.1667, 0.1667, 0.4641], ["C", 0.3333, 0.5, 0.4641], ["C", 0.5, 0.8333, 0.4641], ["C", 0.5, 0.3333, 0.4641], ["C", 0.6667, 0.6667, 0.4641], ["C", 0.8333, 0.0, 0.4641], ["C", 0.6667, 0.1667, 0.4641], ["C", 0.8333, 0.5, 0.4641], ["C", 0.0, 0.8333, 0.4641], ["C", 0.0, 0.3333, 0.4641], ["Si", 0.1667, 0.6667, 0.4238], ["Si", 0.3333, 0.0, 0.4238], ["Si", 0.1667, 0.1667, 0.4238], ["Si", 0.3333, 0.5, 0.4238], ["Si", 0.5, 0.8333, 0.4238], ["Si", 0.5, 0.3333, 0.4238], ["Si", 0.6667, 0.6667, 0.4238], ["Si", 0.8333, 0.0, 0.4238], ["Si", 0.6667, 0.1667, 0.4238], ["Si", 0.8333, 0.5, 0.4238], ["Si", 0.0, 0.8333, 0.4238], ["Si", 0.0, 0.3333, 0.4238], ["C", 1.0, 0.5, 0.4105], ["C", 0.1667, 0.8333, 0.4105], ["C", 0.0, 0.0, 0.4105], ["C", 0.1667, 0.3333, 0.4105], ["C", 0.3333, 0.6667, 0.4105], ["C", 0.3333, 0.1667, 0.4105], ["C", 0.5, 0.5, 0.4105], ["C", 0.6667, 0.8333, 0.4105], ["C", 0.5, 1.0, 0.4105], ["C", 0.6667, 0.3333, 0.4105], ["C", 0.8333, 0.6667, 0.4105], ["C", 0.8333, 0.1667, 0.4105], ["Si", 1.0, 0.5, 0.3701], ["Si", 0.1667, 0.8333, 0.3701], ["Si", 0.0, 0.0, 0.3701], ["Si", 0.1667, 0.3333, 0.3701], ["Si", 0.3333, 0.6667, 0.3701], ["Si", 0.3333, 0.1667, 0.3701], ["Si", 0.5, 0.5, 0.3701], ["Si", 0.6667, 0.8333, 0.3701], ["Si", 0.5, 1.0, 0.3701], ["Si", 0.6667, 0.3333, 0.3701], ["Si", 0.8333, 0.6667, 0.3701], ["Si", 0.8333, 0.1667, 0.3701], ["C", 0.1667, 0.6667, 0.3566], ["C", 0.3333, 0.0, 0.3566], ["C", 0.1667, 0.1667, 0.3566], ["C", 0.3333, 0.5, 0.3566], ["C", 0.5, 0.8333, 0.3566], ["C", 0.5, 0.3333, 0.3566], ["C", 0.6667, 0.6667, 0.3566], ["C", 0.8333, 0.0, 0.3566], ["C", 0.6667, 0.1667, 0.3566], ["C", 0.8333, 0.5, 0.3566], ["C", 0.0, 0.8333, 0.3566], ["C", 0.0, 0.3333, 0.3566], ["H", 0.1667, 0.6667, 0.3338], ["H", 0.3333, 0.0, 0.3338], ["H", 0.1667, 0.1667, 0.3338], ["H", 0.3333, 0.5, 0.3338], ["H", 0.5, 0.8333, 0.3338], ["H", 0.5, 0.3333, 0.3338], ["H", 0.6667, 0.6667, 0.3338], ["H", 0.8333, 0.0, 0.3338], ["H", 0.6667, 0.1667, 0.3338], ["H", 0.8333, 0.5, 0.3338], ["H", 0.0, 0.8333, 0.3338], ["H", 0.0, 0.3333, 0.3338], ["Si", 0.9988, 0.4983, 0.9988], ["Si", 0.1681, 0.8319, 0.9997], ["Si", 0.0012, 0.9982, 0.0007], ["Si", 0.1662, 0.3315, 0.0004], ["Si", 0.3322, 0.6636, 0.0002], ["Si", 0.3318, 0.1689, 0.0027], ["Si", 0.4988, 0.4999, 0.9998], ["Si", 0.6656, 0.832, 0.9991], ["Si", 0.4997, 0.9978, 0.9995], ["Si", 0.662, 0.3308, 0.9995], ["Si", 0.8307, 0.6663, 0.9979], ["Si", 0.8338, 0.1677, 0.0002], ["C", 0.1654, 0.6643, 0.013], ["C", 0.3341, 0.0002, 0.0133], ["C", 0.1641, 0.1655, 0.0144], ["C", 0.3319, 0.4982, 0.0137], ["C", 0.4993, 0.8318, 0.0127], ["C", 0.5, 0.3343, 0.0142], ["C", 0.6667, 0.6673, 0.0128], ["C", 0.8329, 0.9993, 0.0128], ["C", 0.6658, 0.1655, 0.0129], ["C", 0.8316, 0.499, 0.0116], ["C", 0.9993, 0.8307, 0.0128], ["C", 0.9997, 0.3333, 0.0132], ["Si", 0.166, 0.6658, 0.0534], ["Si", 0.3337, 0.9998, 0.0537], ["Si", 0.1659, 0.1666, 0.0543], ["Si", 0.333, 0.4996, 0.0537], ["Si", 0.4999, 0.833, 0.0535], ["Si", 0.5005, 0.334, 0.054], ["Si", 0.6669, 0.667, 0.0532], ["Si", 0.8331, 0.9996, 0.0535], ["Si", 0.6663, 0.1664, 0.0535], ["Si", 0.833, 0.5, 0.0529], ["Si", 0.9995, 0.8323, 0.0533], ["Si", 0.0, 0.3336, 0.0536], ["C", 0.1667, 0.5, 0.0671], ["C", 0.3333, 0.8333, 0.0671], ["C", 0.1667, 1.0, 0.0671], ["C", 0.3333, 0.3333, 0.0671], ["C", 0.5, 0.6667, 0.0671], ["C", 0.5, 0.1667, 0.0671], ["C", 0.6667, 0.5, 0.0671], ["C", 0.8333, 0.8333, 0.0671], ["C", 0.6667, 1.0, 0.0671], ["C", 0.8333, 0.3333, 0.0671], ["C", 0.0, 0.6667, 0.0671], ["C", 0.0, 0.1667, 0.0671], ["Si", 0.1667, 0.5, 0.1075], ["Si", 0.3333, 0.8333, 0.1075], ["Si", 0.1667, 1.0, 0.1075], ["Si", 0.3333, 0.3333, 0.1075], ["Si", 0.5, 0.6667, 0.1075], ["Si", 0.5, 0.1667, 0.1075], ["Si", 0.6667, 0.5, 0.1075], ["Si", 0.8333, 0.8333, 0.1075], ["Si", 0.6667, 1.0, 0.1075], ["Si", 0.8333, 0.3333, 0.1075], ["Si", 0.0, 0.6667, 0.1075], ["Si", 0.0, 0.1667, 0.1075], ["C", 0.1667, 0.6667, 0.121], ["C", 0.3333, 0.0, 0.121], ["C", 0.1667, 0.1667, 0.121], ["C", 0.3333, 0.5, 0.121], ["C", 0.5, 0.8333, 0.121], ["C", 0.5, 0.3333, 0.121], ["C", 0.6667, 0.6667, 0.121], ["C", 0.8333, 0.0, 0.121], ["C", 0.6667, 0.1667, 0.121], ["C", 0.8333, 0.5, 0.121], ["C", 0.0, 0.8333, 0.121], ["C", 0.0, 0.3333, 0.121], ["Si", 0.1667, 0.6667, 0.1613], ["Si", 0.3333, 0.0, 0.1613], ["Si", 0.1667, 0.1667, 0.1613], ["Si", 0.3333, 0.5, 0.1613], ["Si", 0.5, 0.8333, 0.1613], ["Si", 0.5, 0.3333, 0.1613], ["Si", 0.6667, 0.6667, 0.1613], ["Si", 0.8333, 0.0, 0.1613], ["Si", 0.6667, 0.1667, 0.1613], ["Si", 0.8333, 0.5, 0.1613], ["Si", 0.0, 0.8333, 0.1613], ["Si", 0.0, 0.3333, 0.1613], ["C", 1.0, 0.5, 0.1746], ["C", 0.1667, 0.8333, 0.1746], ["C", 0.0, 0.0, 0.1746], ["C", 0.1667, 0.3333, 0.1746], ["C", 0.3333, 0.6667, 0.1746], ["C", 0.3333, 0.1667, 0.1746], ["C", 0.5, 0.5, 0.1746], ["C", 0.6667, 0.8333, 0.1746], ["C", 0.5, 1.0, 0.1746], ["C", 0.6667, 0.3333, 0.1746], ["C", 0.8333, 0.6667, 0.1746], ["C", 0.8333, 0.1667, 0.1746], ["Si", 1.0, 0.5, 0.215], ["Si", 0.1667, 0.8333, 0.215], ["Si", 0.0, 0.0, 0.215], ["Si", 0.1667, 0.3333, 0.215], ["Si", 0.3333, 0.6667, 0.215], ["Si", 0.3333, 0.1667, 0.215], ["Si", 0.5, 0.5, 0.215], ["Si", 0.6667, 0.8333, 0.215], ["Si", 0.5, 1.0, 0.215], ["Si", 0.6667, 0.3333, 0.215], ["Si", 0.8333, 0.6667, 0.215], ["Si", 0.8333, 0.1667, 0.215], ["C", 0.1667, 0.6667, 0.2285], ["C", 0.3333, 0.0, 0.2285], ["C", 0.1667, 0.1667, 0.2285], ["C", 0.3333, 0.5, 0.2285], ["C", 0.5, 0.8333, 0.2285], ["C", 0.5, 0.3333, 0.2285], ["C", 0.6667, 0.6667, 0.2285], ["C", 0.8333, 0.0, 0.2285], ["C", 0.6667, 0.1667, 0.2285], ["C", 0.8333, 0.5, 0.2285], ["C", 0.0, 0.8333, 0.2285], ["C", 0.0, 0.3333, 0.2285], ["H", 0.1667, 0.6667, 0.2513], ["H", 0.3333, 0.0, 0.2513], ["H", 0.1667, 0.1667, 0.2513], ["H", 0.3333, 0.5, 0.2513], ["H", 0.5, 0.8333, 0.2513], ["H", 0.5, 0.3333, 0.2513], ["H", 0.6667, 0.6667, 0.2513], ["H", 0.8333, 0.0, 0.2513], ["H", 0.6667, 0.1667, 0.2513], ["H", 0.8333, 0.5, 0.2513], ["H", 0.0, 0.8333, 0.2513], ["H", 0.0, 0.3333, 0.2513], ["O", 0.8364, 0.1685, 0.9648], ["Sc", 0.6851, 0.0458, 0.6516], ["O", 0.4981, 0.5016, 0.9656], ["O", 0.2421, 0.2514, 0.7958], ["O", 0.5271, 0.4279, 0.8623], ["O", 0.2642, 0.0448, 0.918], ["O", 0.3301, 0.6565, 0.9651], ["Sc", 0.7744, 0.9187, 0.8144], ["Pr", 0.3453, 0.83, 0.7457], ["O", 0.6386, 0.3253, 0.6203], ["Sc", 0.0758, 0.1808, 0.8233], ["Sc", 0.5779, 0.7004, 0.7708], ["Pr", 0.7075, 0.1616, 0.7831], ["O", 0.0055, 0.0017, 0.9652], ["O", 0.6126, 0.3065, 0.8003], ["O", 0.7043, 0.9335, 0.774], ["O", 0.5234, 0.4959, 0.7519], ["O", 0.0013, 0.489, 0.6868], ["O", 0.6281, 0.9956, 0.8233], ["O", 0.8473, 0.656, 0.6191], ["O", 0.2586, 0.6287, 0.9068], ["Pr", 0.3327, 0.9229, 0.6559], ["O", 0.942, 0.5554, 0.8282], ["Sc", 0.0103, 0.1561, 0.6425], ["O", 0.3267, 0.1779, 0.9678], ["O", 0.4609, 0.0122, 0.8648], ["O", 0.9286, 0.5961, 0.7375], ["Sc", 0.192, 0.1849, 0.9373], ["Pr", 0.3381, 0.5014, 0.7231], ["O", 0.3973, 0.5176, 0.6777], ["Pr", 0.2085, 0.5284, 0.6554], ["O", 0.3405, 0.3414, 0.9125], ["Sc", 0.7201, 0.5518, 0.7262], ["O", 0.6693, 0.8435, 0.9635], ["O", 0.3844, 0.6915, 0.7857], ["O", 0.5459, 0.9656, 0.6858], ["O", 0.8683, 0.0485, 0.8504], ["Pr", 0.8051, 0.3119, 0.9281], ["Sc", 0.1679, 0.4932, 0.9415], ["Pr", 0.1131, 0.54, 0.797], ["Pr", 0.0232, 0.5227, 0.8733], ["O", 0.3152, 0.1377, 0.6208], ["O", 0.6757, 0.8515, 0.6218], ["O", 0.1596, 0.8738, 0.729], ["O", 0.1071, 0.453, 0.7461], ["O", 0.5687, 0.2573, 0.9113], ["O", 0.5549, 0.6683, 0.9042], ["O", 0.1652, 0.2498, 0.8619], ["Sc", 0.909, 0.398, 0.724], ["O", 0.769, 0.5952, 0.6843], ["O", 0.9788, 0.0009, 0.7339], ["Pr", 0.3869, 0.1864, 0.8775], ["O", 0.6446, 0.3167, 0.9644], ["O", 0.7628, 0.739, 0.7446], ["O", 0.3209, 0.6998, 0.6209], ["Pr", 0.4793, 0.8056, 0.9284], ["Sc", 0.8355, 0.0096, 0.9427], ["Pr", 0.1548, 0.0629, 0.7003], ["Sc", 0.4467, 0.1294, 0.9437], ["O", 0.9987, 0.0471, 0.9136], ["O", 0.8459, 0.0117, 0.6712], ["O", 0.1702, 0.3355, 0.6199], ["O", 0.9734, 0.2761, 0.802], ["Sc", 0.6792, 0.0785, 0.8654], ["O", 0.0378, 0.3499, 0.9103], ["O", 0.8297, 0.2797, 0.8724], ["Pr", 0.8235, 0.4519, 0.6509], ["O", 0.0017, 0.4886, 0.9633], ["O", 0.1751, 0.8319, 0.9651], ["O", 0.8311, 0.1875, 0.7379], ["O", 0.0138, 0.5024, 0.6203], ["O", 0.4032, 0.1369, 0.6843], ["Pr", 0.8141, 0.7882, 0.652], ["O", 0.847, 0.1748, 0.6209], ["O", 0.9942, 0.9908, 0.62], ["O", 0.8289, 0.6709, 0.9626], ["Pr", 0.0237, 0.8127, 0.9319], ["O", 0.2397, 0.6043, 0.8426], ["Sc", 0.5792, 0.1561, 0.7049], ["Pr", 0.3577, 0.5037, 0.8762], ["O", 0.2618, 0.2558, 0.7332], ["O", 0.519, 0.0077, 0.6217], ["Pr", 0.0547, 0.2077, 0.7596], ["O", 0.5075, 0.5145, 0.6201], ["Pr", 0.739, 0.9398, 0.7219], ["Sc", 0.0599, 0.706, 0.6998], ["O", 0.1613, 0.2435, 0.6717], ["O", 0.7311, 0.2309, 0.6743], ["Pr", 0.6159, 0.51, 0.9267], ["O", 0.2, 0.8041, 0.7891], ["O", 0.5059, 0.7447, 0.7327], ["O", 0.897, 0.5783, 0.9067], ["O", 0.6835, 0.3454, 0.7281], ["Pr", 0.4109, 0.3344, 0.652], ["Pr", 0.3749, 0.8408, 0.8251], ["Pr", 0.4281, 0.2604, 0.7672], ["O", 0.7254, 0.0416, 0.9089], ["Pr", 0.7032, 0.5066, 0.8283], ["O", 0.4982, 0.9961, 0.9639], ["Pr", 0.9928, 0.8288, 0.7656], ["Sc", 0.9759, 0.1704, 0.8847], ["O", 0.2529, 0.7311, 0.6893], ["O", 0.1653, 0.327, 0.965], ["O", 0.4996, 0.0717, 0.7503], ["O", 0.072, 0.8474, 0.6702], ["O", 0.9778, 0.9956, 0.7992], ["O", 0.6888, 0.7036, 0.809]]}, "definitions": "The barrier for holes is the channel's valence edge less the insulator's, and that for electrons is the insulator's conduction edge less the channel's. By our own rule, the glass's valence edge passes over one filled level for every 20 anions, which in oxides usually puts it 0.2 to 0.7 eV under the highest, and with nitrogen can put it further. Its conduction edge passes over up to as many empty levels that are spread over fewer than ten atoms.", "run_times": ["r²SCAN and HSE06 on the channel's crystal in our DFT code (8 atoms): 8 s on 16 vCPUs (Intel Xeon).", "melt, quench and vibrations of the glass with PET-MAD, 6 runs (100 atoms): 1,997 to 2,659 s each on 4 vCPUs (AMD EPYC).", "r²SCAN relaxation of the glass in our DFT code, 6 runs (100 atoms): 139 to 370 s each on 16 vCPUs (AMD EPYC, Intel Xeon).", "levels of the glass in our DFT code, once with HSE06 and twice with dielectric-dependent PBE0, 6 runs (100 atoms): 253 to 613 s each on 16 vCPUs (AMD EPYC, Intel Xeon).", "melt and quench of the insulator on the channel with PET-MAD, 10 runs (275 atoms): 753 to 2,387 s each on 16 vCPUs (AMD EPYC, Intel Xeon).", "r²SCAN relaxation of the stack in our DFT code, 10 runs (371 atoms): 237 to 922 s each on 16 vCPUs (AMD EPYC, Intel Xeon)."]}